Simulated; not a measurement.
{"formula": "EuLu2F8", "space_group": "C2/m", "property": "refractive index and optical absorption", "method": {"name": "r²SCAN by independent particles, moved to HSE06's gap, without excitons, local fields, phonons or spin–orbit coupling", "program": "dft", "known_error": "We have no test on magnets, and in our tests on 54 other crystals with direct gaps over 1.2 eV, it missed the refractive index measured below the gap by 3% on average."}, "notes": ["Spin–orbit coupling, which is left out, may change the gap and this spectrum.", "r²SCAN puts lutetium's filled 4f level too high, so it may form the valence top here or mix into it, where a real crystal's doesn't.", "The onsets share the error of HSE06's gap. In our tests on three rock-salt chalcogenides of divalent europium, HSE06's gap was 1 to 1.5 eV narrower than the measured one, and we have no test on its other compounds.", "The remaining notes are on the crystal's structure and ground state.", "r²SCAN can make the volume of a compound of divalent Eu 5% too small.", "r²SCAN puts europium's filled 4f states too high, so the real gap may be much wider than r²SCAN's.", "r²SCAN can choose the wrong magnetic order, or give one to a crystal that really has none."], "caution": "Some of these results are doubtful; see the notes after them.", "structure": {"cell": {"a": 6.8, "b": 10.117, "c": 4.153, "beta": 101.19}, "sites": [["Eu", "2a", 0, 0, 0], ["Lu", "4h", 0, 0.3225, 0.5], ["F", "4g", 0, 0.2518, 0], ["F", "4i", 0.3841, 0, 0.2111], ["F", "8j", 0.1888, 0.1365, 0.5708]], "relaxed_in": "r²SCAN", "starting_structure": "a calculated one from the Alexandria database"}, "values": {"refractive_index_at_long_wavelengths": 1.58, "electronic_permittivity": 2.5, "refractive_index_at_589_nm": 1.59, "refractive_index_at_589_nm_by_polarisation": {"at 28° from c": 1.59, "at 16° from a": 1.59, "along b": 1.6}, "birefringence_at_long_wavelengths": 0.017, "birefringence_at_589_nm": 0.017, "abbe_number": 68, "onset_of_direct_absorption_at_1_per_μm_eV": 4.58, "onset_above_band_gap_eV": 0.59, "onset_of_direct_absorption_at_10_per_μm_eV": 6.68, "direct_absorption_at_589_nm_per_μm": 0, "efficiency_of_an_ideal_solar_cell_0.5_μm_thick_by_direct_absorption_percent": 0.0}, "ground_state": {"method": "r²SCAN", "program": "dft", "energy_above_hull_meV_per_atom": 6, "magnetic_order": "ferromagnetic", "kind_of_order_is_decided_in_this_method": false}, "notes_on_the_results": {"notes": ["Every transition is moved up by 2.41 eV, which makes the least direct gap 4.00 eV, as in HSE06. That is also its band gap, to within 0.02 eV.", "The transition across r²SCAN's least direct gap, at Γ, is forbidden or nearly so: its Kane energy 2|p|²/m is under 0.01 eV. No transition at that point up to 3.0 eV higher has a mean Kane energy of 1 eV.", "Direct absorption that is under 1 per μm, but can still matter in a thick piece, begins at the least direct gap of 4.00 eV.", "The polarisations' onsets lie close together: their spread, from where one reaches 1 per μm to where all do, is 0.03 eV.", "Up to 11 eV, the mean ε₂, smoothed by 0.1 eV, has a peak of 0.49 at 6.0 eV.", "The shift exceeds the gap that it corrects, so the strength of the absorption near the edge is uncertain. Where that absorption is strong, the index is uncertain too, even at long wavelengths. In a magnet one shift for all transitions is crude, and those within an ion's own shell, which colour many such crystals, are missing. r²SCAN misplaces the f levels of Eu, so the transitions from or to them are unreliable.", "The remaining notes are on the crystal's structure and ground state.", "The magnetic order is undecided, since the lowest states are too close to rank with confidence.", "The gap depends on the order: in r²SCAN and on the same k-points, another state, with opposed spins and no net moment, has a gap that is 0.08 eV wider."]}, "run_times": {"this_property": ["HSE06 single point with band energies (11 atoms, 54 k-points, bands at 5 k-points, spin-polarised): 21 s on 16 vCPUs (AMD EPYC).", "r²SCAN single point with independent-particle optics (11 atoms, 288 k-points, 119 bands, k·p interpolation between the k-points, spin-polarised): 43 s on 16 vCPUs (Intel Xeon).", "r²SCAN single point with independent-particle optics (11 atoms, 288 k-points, 1 k-point for the optics, 38 empty bands, spin-polarised): 46 s on 16 vCPUs (AMD EPYC).", "Together these used 29 vCPU-minutes."]}}